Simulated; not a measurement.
{"formula": "ZnP2", "space_group": "P4_32_12", "property": "point defect", "of": {"defect": "As on P's site", "site": ["P", "8b", 0.1808, 0.6967, 0.441]}, "method": {"name": "r²SCAN supercell at one k-point, searched from several starting structures in PBEsol, corrected for its size, and set against HSE06's band edges", "program": "VASP 6.6.1, with our DFT code for the band edges and the permittivity, and pydefect 0.10.1 for the correction", "known_error": "This sort of defect wasn't checked systematically, but donors' levels deeper than 0.1 eV were 0.4 eV from measured ones on average, and anion vacancies' 0.6 eV; formation energies were 0.5 eV off for Schottky and Frenkel pairs, nearly all in halides, and a like calculation of neutral oxygen vacancies was 0.8 eV off."}, "notes": ["An electron that might trap itself beside it wasn't sought. Only the nearest neighbours are listed, so longer bonds may be left out.", "The remaining notes are on the crystal's structure and ground state.", "The gap in r²SCAN is typically 20 to 30% too narrow, by our tests."], "values": {"host_band_gap_eV": 2.15, "stable_charges": [0], "transition_levels": [], "formation_energy_with_fermi_level_at_valence_band_top_eV": {"0": 0.11}, "formation_energy_with_fermi_level_in_mid_gap_eV": 0.11, "growth_for_these_energies": {"favours_the_defect": "most", "chemical_potentials_from_elements_at_0_K_eV": {"As": -0.23, "P": -0.39}, "in_equilibrium_with": ["solid ZnAs₂ from the Materials Project"]}}, "structure": {"cell": {"a": 5.059, "c": 18.432}, "sites": [["Zn", "8b", 0.1374, 0.3457, 0.1991], ["P", "8b", 0.0087, 0.0178, 0.374], ["P", "8b", 0.1808, 0.6967, 0.441]], "relaxed_in": "r²SCAN", "starting_structure": "a measured one from the Crystallography Open Database"}, "ground_state": {"method": "r²SCAN", "program": "our DFT code", "energy_above_hull_meV_per_atom": 0, "magnetic_order": "none"}, "notes_on_the_results": {"notes": ["Charges from +2 to −2 were calculated, in a supercell of 96 atoms whose images lie 10.1 Å apart. There, at one mean-value k-point, away from Γ, VASP relaxed 14 defect structures with PBEsol, and then, with r²SCAN, the best at each charge that the defect held. A relaxation stops, often at its first step in the second functional, once it is predicted to gain under 4 meV more in the first or 8 meV in the second, and that gain is counted. One that runs out of steps may have up to 50 meV left. The size correction (after Kumagai and Oba) uses a static permittivity of 9.5 to 10.2 by axis. Of two sites it is on the one that is lowest at a charge of 0, by 0.03 eV in PBEsol. Its other charges were started only there, and on another site its levels may differ.", "Aligned by the mean electrostatic potential, HSE06's valence-band top lies 0.30 eV below r²SCAN's, and its conduction-band bottom 0.20 eV above r²SCAN's, whose gap is 1.65 eV with the supercell's settings. Unless it is said below, a deep level stays put while those edges move, so its depth changes by that edge's shift.", "The defect is neutral at every Fermi level, with no level in the gap.", "At a charge of 0, it has 2 P at 2.28 to 2.32 Å and 2 Zn at 2.42 to 2.47 Å, where P had 2 P at 2.17 to 2.22 Å and 2 Zn at 2.35 to 2.40 Å."]}, "run_times": {"this_property": ["Our DFT code, r²SCAN single point (24 atoms, 32 k-points): 16 s on 4 vCPUs (AMD EPYC).", "Our DFT code, HSE06 single point with band energies (24 atoms, 36 k-points, bands at 1 k-point): 2.8 min on 16 vCPUs (AMD EPYC).", "Our DFT code, r²SCAN single point with band energies (24 atoms, 36 k-points, bands at 4 k-points): 17 s on 4 vCPUs (AMD EPYC).", "Our DFT code, r²SCAN DFPT Γ-point phonons, permittivity and Born charges with their ground state (24 atoms, 32 k-points, further k-points of its own for the field's response): 2.4 min on 16 vCPUs (AMD EPYC).", "pydefect, finite-size charge corrections, 12 runs: 2 to 4 s each on 4 vCPUs, summing to 29 s.", "Its runs, timed or not, include those on the perfect crystal, and any on an element, but not those behind its hull of competing phases."]}}